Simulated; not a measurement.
{"formula": "LaBi3Te6", "space_group": "P2_1/m", "property": "point defect", "of": {"defect": "N on Te's site", "site": ["Te", "2e", 0.9721, 0.25, 0.1081]}, "method": {"name": "r²SCAN+rVV10 supercell at one k-point, searched from several starting structures in PBEsol, corrected for its size, and set against HSE06's band edges", "program": "VASP 6.6.1, with our DFT code for the band edges and the permittivity, and pydefect 0.10.1 for the correction", "known_error": "Twenty-four acceptors' levels were 0.26 eV from measured ones on average, and mostly too deep; formation energies were 0.5 eV off for Schottky and Frenkel pairs, nearly all in halides, and a like calculation of neutral oxygen vacancies was 0.8 eV off."}, "notes": ["N₂ is taken as no richer than at 1000 K and 1 bar, and all else is at 0 K.", "Only the nearest neighbours are listed, so longer bonds may be left out.", "The remaining notes are on the crystal's structure and ground state.", "The ground state's band edges weren't searched for again with spin–orbit coupling, so its gap with that may be too wide. The ground state's two gaps alone don't show whether spin–orbit coupling has inverted the bands.", "Without spin–orbit coupling, the gap in r²SCAN+rVV10 of a compound of Pb, Bi or Po can be far wider than the real one, as it is in PbTe and Bi₂Te₃.", "With spin–orbit coupling a gap in r²SCAN+rVV10 is usually too narrow, unless the bands are inverted, so it needn't be nearer the real one than the gap without."], "values": {"host_band_gap_eV": 1.13, "stable_charges": [0, -1], "transition_levels": [{"charges": "0/-1", "above_valence_band_eV": 0.01, "below_conduction_band_eV": 1.12, "kind": "shallow acceptor"}], "formation_energy_with_fermi_level_at_valence_band_top_eV": {"+1": 3.32, "0": 2.84, "-1": 2.85}, "formation_energy_with_fermi_level_in_mid_gap_eV": 2.28, "growth_for_these_energies": {"favours_the_defect": "most", "chemical_potentials_from_elements_at_0_K_eV": {"N": -1.03, "Te": -0.42}, "in_equilibrium_with": ["the phases into which the crystal would decompose, in its place", "N₂ gas at 1000 K and 1 bar", "solid Bi₄Te₃ from the Materials Project", "solid Bi₂Te₃ from the Materials Project"]}}, "structure": {"cell": {"a": 13.141, "b": 4.403, "c": 13.132, "beta": 110.34}, "sites": [["La", "2e", 0.1959, 0.25, 0.0437], ["Bi", "2e", 0.3423, 0.25, 0.4501], ["Bi", "2e", 0.6028, 0.25, 0.1483], ["Bi", "2e", 0.9598, 0.25, 0.6953], ["Te", "2e", 0.1217, 0.25, 0.4759], ["Te", "2e", 0.2342, 0.25, 0.8005], ["Te", "2e", 0.5626, 0.25, 0.3862], ["Te", "2e", 0.6011, 0.25, 0.9201], ["Te", "2e", 0.7577, 0.25, 0.7478], ["Te", "2e", 0.9721, 0.25, 0.1081]], "relaxed_in": "r²SCAN+rVV10", "starting_structure": "a calculated one from the Alexandria database"}, "ground_state": {"method": "r²SCAN+rVV10", "program": "our DFT code", "energy_above_hull_meV_per_atom": 27, "magnetic_order": "none"}, "notes_on_the_results": {"notes": ["Charges from +1 to −1 were calculated, in a supercell of 60 atoms whose images lie 13.1 Å apart. There, at one mean-value k-point, away from Γ, VASP relaxed eleven defect structures with PBEsol, and then, with r²SCAN+rVV10, the best at each charge that the defect held. A relaxation stops, often at its first step in the second functional, once it is predicted to gain under 4 meV more in the first or 8 meV in the second, and that gain is counted. One that runs out of steps may have up to 50 meV left. The size correction (after Kumagai and Oba) uses a static permittivity of 25 to 43 by axis. Of three sites it is on the one that is lowest at a charge of −1, by 0.10 and 0.64 eV in PBEsol. Its other charges were started only there, and on another site its levels may differ. Of the six sites that Te has, only three were calculated.", "Aligned by the mean electrostatic potential, HSE06's valence-band top lies 0.15 eV below r²SCAN+rVV10's, and its conduction-band bottom 0.08 eV above r²SCAN+rVV10's, whose gap is 0.90 eV with the supercell's settings. These values leave out spin–orbit coupling, which narrows the ground state's gap by 0.79 eV. Unless it is said below, a deep level stays put while those edges move, so its depth changes by that edge's shift.", "The level (0/−1) is shallow: no deeper state of its hole was found by a search that began in PBEsol, and a hydrogen-like model with a calculated band mass of 0.78 free-electron masses binds it by under 0.01 eV. No positive state was found to be stable in the gap (though the crossing (+1/−1) lies only 0.24 eV inside the valence band).", "At a charge of −1, it has 3 La at 2.23 to 2.29 Å and 2 Te at 3.61 Å, where Te had 3 La at 3.26 to 3.33 Å, 2 Bi at 3.27 Å and 2 Te at 3.86 Å (of which 2 Bi are now 4.12 to 4.22 Å away), and lies 0.9 Å off the site, and one La atom has moved 1.4 Å towards the defect's site.", "At a charge of +1 it or the atoms near it can rearrange, but the best such structure that was found misses being stable by 0.48 eV where it comes nearest: it has 2 Te at 2.15 to 3.68 Å and 2 La at 2.29 to 2.35 Å, where Te had 3 La at 3.26 to 3.33 Å, 2 Bi at 3.27 Å and 2 Te at 3.86 Å (of which 1 La is now 4.22 Å away and 2 Bi are now 3.93 to 5.22 Å away), and lies 1.8 Å off the site.", "These energies put the crystal 27 meV per atom above its competing phases of other formulas, which is within the functional's error, so it is taken as level with them, which narrows the chemical potentials' range or fixes them."]}, "run_times": {"this_property": ["Our DFT code, r²SCAN single point (20 atoms, 18 k-points): 17 s on 4 vCPUs (AMD EPYC).", "Our DFT code, r²SCAN single point (20 atoms, 56 k-points): 16 s on 16 vCPUs (AMD EPYC).", "Our DFT code, r²SCAN single point with band energies, 4 runs (20 atoms): from 13 s (36 k-points, bands at 4 k-points) to 28 s (18 k-points, bands at 45 k-points) on 16 vCPUs (AMD EPYC), summing to 90 s.", "Our DFT code, HSE06 single point with band energies (20 atoms, 18 k-points, bands at 3 k-points): 6.2 min on 32 vCPUs (AMD EPYC).", "Our DFT code, r²SCAN DFPT Γ-point phonons, permittivity and Born charges with their ground state (20 atoms, 36 k-points, 256-point k-mesh for the field's response in a reduced basis): 54 min on 16 vCPUs (AMD EPYC).", "Our DFT code, r²SCAN DFPT permittivity and Born charges with their ground state (20 atoms, 140 k-points, further k-points of its own for the field's response): 6.6 min on 16 vCPUs (AMD EPYC).", "pydefect, finite-size charge corrections, 10 runs: 2 to 3 s each on 4 vCPUs, summing to 22 s.", "Its runs, timed or not, include those on the perfect crystal, and any on an element, but not those behind its hull of competing phases."]}}